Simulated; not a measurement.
{"fragment": "Si2Cl6", "formula": "Si2Cl6", "covered_by": "PF3*, 4 in the cell, or 3.0 a nm²", "face": "Mo₃Si(110)", "about": "Part of a network of reactions for the thermal atomic layer deposition of Mo3Si on itself. The slab was cut from the crystal at rev-vdW-DF2's lattice (a = 4.891 Å), and is 6.7 Å thick, with its lowest 44% of atoms held and Si outermost. In rev-vdW-DF2 it had the lowest surface energy of 15 endings of 5 low-index faces that aren't polar, each in its smallest cell, at chemical potentials midway between those of the film's equilibria with its two neighbouring solids. In rev-vdW-DF2's tests of this slab with Cl, CO and an adatom, a finer k-mesh than the energies' moved an energy of adsorption by up to 0.008 eV (0.5%), a wider cell (where the site was the same) by 0.005 eV (0.3%), and more held layers by 0.05 eV (3.1%), where the percentages are of those energies' mean size.", "method": "Plane-wave PAW DFT in our DFT code. rev-vdW-DF2 made the structures and vibrations, from starts that learned potentials proposed, and r²SCAN+rVV10, optB88-vdW and RPBE are single points on those structures. optB88-vdW is close kin to rev-vdW-DF2, so their agreement shows little. RPBE has no dispersion, so it binds large fragments too weakly, to the slab and to each other. A star marks what is adsorbed. Energies are electronic, with no zero-point energy unless they say so. PET-MAD ran with D3 dispersion. The slab is Mo48Si24, with its lowest 32 atoms held, in a cell of 1.35 nm² by 27.5 Å, with a dipole correction. Its k-mesh is 2×2 shifted for structures and 3×3 shifted for energies, which are extrapolated from a Gaussian smearing of 0.2 eV. Each energy had a search for lower electronic states. rev-vdW-DF2's also tested for a magnet, and the other methods have spin only where it found one. In a bond or a structure the slab's atoms are marked (s) and the layer's (l), and z is from the slab's highest atom under the layer alone. Atoms count as bonded within 1.22 times the sum of their covalent radii plus 0.1 Å, and hollows of different stacking aren't told apart. Wavenumbers are with the slab held still, so by the reduced mass the stretch of a bond to one of its atoms is too low, by up to about half where that atom is much the lighter. The layer is held still too, so the stretch of a heavy atom's bond to one of its light atoms can be several times too low. The layer's copies are spectators, and whatever the equation names is added to them. Every structure has that same count, which stay whole on the slab but are arranged anew, and its energy is taken against the layer alone, as its own search arranged it, which needn't be the lowest way. What is added can squeeze the spectators into the rest of a small cell, which can cost more than on a wide face at this coverage. Only a metal atom that is added, bare or in a complex, may bond to spectators, and not if one of its ligands is their like. Any other bond to one counts as another species, and so as another step. Whether such a layer would form, or last at a process's temperature, isn't tested here.", "the_layer_alone_in_rev-vdW-DF2": {"copies_by_their_bonds": {"P to 1 Mo": 4}}, "known_errors": ["Against 9 binding energies of H, O and small molecules on Ru, Rh and Ir, derived from measurements, the mean absolute error was 0.33 eV (29% of the mean size) in rev-vdW-DF2, 0.49 (43%) in r²SCAN+rVV10, 0.33 (29%) in optB88-vdW and 0.29 (25%) in RPBE. In rev-vdW-DF2, all of them were too strong. RPBE's error is mostly that of NH₃ and two alkanes, which it binds too weakly or not at all. In rev-vdW-DF2, 7 differences between them of over 0.2 eV (0.61 on average) were 25% off, and 100% had the right sign. So rev-vdW-DF2 missed our pass mark (0.2 eV and 25%, with differences under 50% off and 85% right in sign). Trends between faces are barely tested. No measured case had a halogen, a precursor or a large ligand, or was on Mo or a compound.", "That check is of clean faces. Among spectators only two values were checked, water's binding among O on Ru and CO's barrier to burning among O on Rh (with 0.44 of a layer, against the measured 0.5), and the mean absolute error was 0.18 eV (20% of the mean size) in rev-vdW-DF2, 0.33 (37%) in r²SCAN+rVV10, 0.18 (21%) in optB88-vdW and 0.27 (30%) in RPBE. These are too few for a pass.", "A lower arrangement may exist. A fragment that is no step's reactant has seldom had such a start.", "Of 161 random states and tops on covered faces, a search twice as long from another seed found one lower by over 0.1 eV for 29 (18%), by 1.12 eV at most, and only a higher one for 25. It found one for 1 of the 2 that had none.", "In 14 random cases with no spin in the narrower cells, VASP's r²SCAN+rVV10 gave the saddles' heights over their two ends within 0.008 eV of this program's on average (1.0% of their mean size), and 0.04 eV at worst."], "search": "The learned potential PET-MAD relaxed 56 starts, and then 32 changes to the lowest. The starts brought the free molecule down onto the layer or into a hole in it, or took its poses from the clean face, so a lower form may lie behind a barrier. Some were set aside, as a spectator rose out of contact with the slab (3 starts); a spectator broke up (1 start). Another learned potential relaxed the lowest again. DFT relaxed 6 of the proposed structures.", "reaction": "Si2Cl6(g) → Si2Cl6*", "its_energy_eV": {"covered": {"rev-vdW-DF2": -0.59, "r²SCAN+rVV10": -0.67, "optB88-vdW": -0.87, "RPBE": 0.65, "range": "1.52 eV, 219% of their mean size (0.28 eV without RPBE)", "signs": "differ, but only by RPBE's"}, "clean": {"rev-vdW-DF2": -0.66, "r²SCAN+rVV10": -0.71, "optB88-vdW": -0.74, "RPBE": 0.93}}, "rise_from_the_clean_face_eV": {"rev-vdW-DF2": 0.07, "r²SCAN+rVV10": 0.04, "optB88-vdW": -0.12, "RPBE": -0.28, "range": "0.35 eV, 275% of their mean size (0.19 eV without RPBE)", "signs": "differ"}, "in_rev-vdW-DF2": {"bonded": "it lies clear of the slab", "bonded_on_the_clean_face": "Cl to 1 Mo (×3)", "bonds_to_the_slab_Å": "none, and the nearest contact is 3.45 Å", "own_bonds_Å": {"Cl1–Si2": 2.04, "Si2–Cl3": 2.04, "Si2–Cl4": 2.06, "Si2–Si5": 2.38, "Si5–Cl6": 2.06, "Si5–Cl7": 2.05, "Si5–Cl8": 2.05}, "bader_charge_e": 0.02, "bader_charges_e": {"Cl1": -0.7, "Si2": 2.15, "Cl3": -0.71, "Cl4": -0.73, "Si5": 2.15, "Cl6": -0.72, "Cl7": -0.71, "Cl8": -0.71}, "work_function_eV": {"the_layer_alone": 5.3, "with_it": 5.17}, "wavenumbers_cm-1": "14 25 28 35 42 51 56 83 84 116 121 130 168 170 198 200 225 321 428 546 561 569 577 580", "to_the_nearest_spectators_Å": ["Cl4–F(l) 3.27", "Si5–F(l) 3.27", "Cl6–F(l) 3.38"], "structure_Å": "Cl1 0.00 0.00 5.52; Si2 -0.50 -1.78 4.65; Cl3 -2.11 -2.58 5.63; Cl4 -1.04 -1.42 2.69; Si5 1.33 -3.29 4.81; Cl6 2.04 -3.87 2.96; Cl7 0.74 -4.96 5.82; Cl8 2.87 -2.39 5.82; F(l) -1.54 -4.64 2.88; F(l) 2.09 -0.72 2.94; F(l) 2.48 -7.22 2.78"}, "notes": ["Si2Cl6* is bound differently on the clean face (Cl to 1 Mo (×3)), so the two faces' values are of unlike states."], "run_times": ["a search for a fragment's layers with the learned potential PET-MAD (120 atoms): 2,661 s on 16 vCPUs (AMD EPYC).", "anneals by molecular dynamics, and relaxations with a learned potential, and not DFT (88 atoms): 83 s on one shared H100.", "relaxations with a learned potential, and not DFT, 2 runs (88 to 96 atoms): 2 s each on one shared H100.", "rev-vdW-DF2 relaxation of a slab in our DFT code, 10 runs (88 to 96 atoms): 130 to 907 s each on 16 vCPUs (AMD EPYC, Intel Xeon).", "rev-vdW-DF2 single point on a slab in our DFT code, with a search for lower electronic states, 5 runs (88 to 96 atoms): 27 to 734 s each on 16 vCPUs (AMD EPYC, Intel Xeon).", "a search for a fragment's poses with the learned potential PET-MAD (80 atoms): 651 s on 16 vCPUs (AMD EPYC).", "a search for a fragment's poses among spectators with the learned potential PET-MAD (96 atoms): 323 s on 16 vCPUs (AMD EPYC).", "r²SCAN+rVV10 single point on a slab in our DFT code, with a search for lower electronic states, 2 runs (88 to 96 atoms): 230 to 426 s each on 16 vCPUs (AMD EPYC, Intel Xeon).", "optB88-vdW single point on a slab in our DFT code, with a search for lower electronic states, 2 runs (88 to 96 atoms): 95 to 219 s each on 16 vCPUs (Intel Xeon).", "RPBE single point on a slab in our DFT code, with a search for lower electronic states, 2 runs (88 to 96 atoms): 45 to 62 s each on 16 vCPUs (AMD EPYC).", "rev-vdW-DF2 force constants of an adsorbate by finite differences in our DFT code, 2 runs (96 atoms): 1,113 to 1,388 s each on 16 vCPUs (Intel Xeon)."]}